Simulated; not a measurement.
{"formula": "Ca2Ag2Ga", "space_group": "Immm", "property": "electric field gradients and quadrupole couplings", "method": {"name": "r²SCAN", "program": "dft", "known_error": "In our tests on 74 crystals, 83 quadrupole couplings of various elements lay typically 10% from the measured ones, and within 25% four times in five, though small ones can be far off."}, "notes": ["The gradients are for atoms at rest. Vzz is the tensor's principal value of largest size. A coupling is the size of eQVzz/h, for the isotope's tabulated quadrupole moment Q (Stone, IAEA, INDC(NDS)-0833, 2021)."], "caution": "Some of these results are doubtful; see the notes after them.", "values": {"sites": {"Ca": {"Vzz_1e21_V_per_m2": 0.94, "asymmetry": 0.74, "isotope": "43Ca", "quadrupole_coupling_size_MHz": 0.927, "highest_NQR_line_MHz": 0.187}, "Ag": {"Vzz_1e21_V_per_m2": 13.9, "asymmetry": 0.25}, "Ga": {"Vzz_1e21_V_per_m2": 2.35, "asymmetry": 0.27, "Vzz_axis": "along c", "isotope": "69Ga", "quadrupole_coupling_size_MHz": 9.72, "highest_NQR_line_MHz": 4.92}}}, "structure": {"cell": {"a": 4.484, "b": 5.788, "c": 9.083}, "sites": [["Ca", "4i", 0, 0, 0.3029], ["Ag", "4g", 0, 0.2585, 0], ["Ga", "2b", 0, 0.5, 0.5]], "relaxed_in": "r²SCAN", "starting_structure": "a guess, made by putting other elements into another crystal's structure, and relaxing or resizing it with learned potentials"}, "ground_state": {"method": "r²SCAN", "program": "dft", "energy_above_hull_meV_per_atom": 24, "magnetic_order": "none"}, "notes_on_the_results": {"notes": ["By Löwdin's projections, Ga's p orbital along the axis of Vzz holds 1.07 electrons, and the two across it 0.98 each on average. These counts move charge from anions to cations, so they compare only between sites with like neighbours, and to about 0.03 electron. In our tests an imbalance of under 0.2 electron followed the gradient poorly.", "At Ca and Ag, a coarser mesh of k-points may change the gradient by up to a quarter, or by 0.04 × 10²¹ V/m² where it is small."]}, "run_times": {"this_property": ["r²SCAN single point with electric field gradients (5 atoms, 3,645 k-points): 13 s on 16 vCPUs (AMD EPYC).", "r²SCAN single point with electric field gradients (5 atoms, 1,568 k-points): 23 s on 4 vCPUs (AMD EPYC).", "r²SCAN single point (5 atoms, 784 k-points): 15 s on 4 vCPUs (AMD EPYC).", "Together these used 6.0 vCPU-minutes."]}}